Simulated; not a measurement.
{"formula": "Ti5NiSb3", "space_group": "P6_3/mcm", "property": "dilute substitutional solute", "of": {"solute": "Cr"}, "method": {"name": "r²SCAN supercell, relaxed in a fixed cell and corrected for its strain", "program": "dft", "known_error": "In pure non-magnetic metals, plain r²SCAN missed 22 measured heats of solution by 0.13 eV on average and up to 0.5, 32 changes of volume by 0.6 Å³ and up to 3.8, with transition metals' the worst, and 18 bindings with a vacancy by 0.07 eV and up to 0.2, and all three heats at saturation were 0.3 to 0.7 eV too high; no compound was checked; no magnet was checked in this functional."}, "notes": ["One atom of Cr took the place of one of Ni or Ti or Sb in an antiferromagnetic supercell of 72 atoms that repeats every 9.8 Å, and the atoms were relaxed in the fixed cell. Each of six unlike sites was calculated.", "An element's sites are numbered in the order in which the structure lists them.", "The values leave out spin–orbit coupling."], "caution": "The crystal's structure or ground state is in some doubt; see the notes after the results.", "structure": {"cell": {"a": 8.149, "c": 5.427}, "sites": [["Ti", "4d", "1/3", "2/3", 0], ["Ti", "6g", 0.259, 0, 0.25], ["Ni", "2b", 0, 0, 0], ["Sb", "6g", 0.6139, 0, 0.25]], "relaxed_in": "r²SCAN", "starting_structure": "a calculated one from the Materials Cloud three-dimensional crystals database, as copied in the data set Massive Atomic Diversity"}, "values": {"replaces": "Ni", "heat_of_solution_from_its_element_eV": 0.88, "chemical_potential_of_the_replaced_atom_for_that_heat_from_its_element_eV": -0.71, "heat_of_solution_at_saturation_eV": 0.88, "change_of_volume_Å3_per_solute_atom": 1.4}, "ground_state": {"method": "r²SCAN", "program": "dft", "energy_above_hull_meV_per_atom": 4, "magnetic_order": "antiferromagnetic", "kind_of_order_is_decided_in_this_method": false}, "notes_on_the_results": {"notes": ["Its heat of solution on Ni is 0.88 eV, counted from antiferromagnetic bcc Cr (space group Im-3m). That is for the growth of the host that favours the solute most, with a chemical potential, counted from the element at 0 K, of −0.71 eV for Ni, in equilibrium with solid Ti₁₀Sb₇ (structure by analogy), solid Ti₁₀NiSb₅ (structure by analogy) and solid Ti₃Ni₄Sb₄ from OQMD. The heat would be 0.94 eV on Ti1, 1.06 eV on Ti2, 1.06 eV on Ti2, 1.65 eV on Sb and 1.66 eV on Sb, in the growth that favours each. None of the compounds of Cr that were calculated would form first in that growth, so the heat at saturation is the same. The higher the heat at saturation, the less dissolves. r²SCAN puts the magnetic metal Cr too low in energy beside many of its compounds, so a heat that is counted from it may be some tenths of an eV too high, above all where the solute loses its moment.", "With the Cr on Ni, relaxing moves the nearest atoms: 6 Ti by under 0.01 Å; 2 Ni by 0.04 Å outwards. The Cr stays on the site, and as nearest neighbours has 6 Ti at 2.50 Å and 2 Ni at 2.75 Å. By the cell's stress and the host's bulk modulus, each atom of Cr would swell the crystal by 1.4 Å³, or 8% of a mean atom's volume. The Cr itself has next to no moment. The cell has a net moment of 0.70 μB.", "On Ti1 the Cr would change the volume by −0.2 Å³, has a moment of 3.07 μB, and has 2 Ti at 2.71 Å and 6 Sb at 2.87 Å. On Ti2 it would change the volume by +0.1 Å³, has a moment of 3.19 μB, and has 2 Ni at 2.58 Å and 5 Sb at 2.76 to 2.89 Å. On Ti2 it would change the volume by +0.1 Å³, has a moment of 3.20 μB, and has 2 Ni at 2.59 Å and 5 Sb at 2.76 to 2.89 Å. On Sb it would change the volume by −3.2 Å³, has a moment of 2.98 μB, and has 9 Ti at 2.74 to 2.85 Å and 2 Sb at 3.02 Å.", "No site between the atoms was calculated. Each cell was relaxed again after the Cr had been pushed 0.3 Å off its place, so that no symmetry could hold it. That gained no more than 0.02 eV. A lower form may still have been missed. Zero-point motion and the entropy of vibrations are left out.", "The remaining notes are on the crystal's structure and ground state.", "The magnetic order is undecided, since the lowest states are too close to rank with confidence. DFT often gives a metal weak moments that the real one lacks, so this one's may not be real."]}, "run_times": {"this_property": ["Choice of a supercell: 3 s on 16 vCPUs (AMD EPYC).", "r²SCAN single point, 21 runs (spin-polarised): from 74 s (36 atoms, 240 k-points) to 12 min (72 atoms, 120 k-points) on 16 vCPUs (AMD EPYC), summing to 79 min.", "r²SCAN relaxation in a fixed cell, 19 runs (72 atoms, 16 k-points, spin-polarised): from 86 s (4 steps) to 6.6 min (6 steps) on 16 vCPUs (AMD EPYC), summing to 67 min.", "Together these used 39 vCPU-hours.", "Its runs, timed or not, include those on the perfect crystal, but not any shared ones behind its elements' energies and its competing phases."]}}